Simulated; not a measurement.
{"formula": "Cd5TeS4", "space_group": "I-4m2", "property": "point defect", "of": {"defect": "In on Cd's site", "site": ["Cd", "4e", 0, 0, 0.1896]}, "method": {"name": "r²SCAN+rVV10 supercell at one k-point, searched from several starting structures in PBEsol, corrected for its size, and set against HSE06's band edges", "program": "VASP 6.6.1, with our DFT code for the band edges and the permittivity, and pydefect 0.10.1 for the correction"}, "notes": ["Charges from +1 to −1 were calculated, in a supercell of 50 atoms whose images lie 9.5 Å apart. There, at one mean-value k-point, away from Γ, VASP relaxed 13 defect structures with PBEsol, and then, with r²SCAN+rVV10, the best at each charge that the defect held. A relaxation stops, often at its first step in the second functional, once it is predicted to gain under 4 meV more in the first or 8 meV in the second, and that gain is counted. One that runs out of steps may have up to 50 meV left. The size correction (after Kumagai and Oba) uses a static permittivity of 9.4 to 9.6 by axis. Of three sites it is on the one that is lowest at a charge of +1, by 0.04 and 0.05 eV in PBEsol. Its other charges were started only there, and on another site its levels may differ.", "Only the nearest neighbours are listed, so longer bonds may be left out.", "The remaining notes are on the crystal's structure and ground state.", "Without spin–orbit coupling, a narrow gap in r²SCAN+rVV10 of a compound of Sb, Te, Hg or Tl can be too wide as well as too narrow.", "With spin–orbit coupling a gap in r²SCAN+rVV10 is usually too narrow, so it needn't be nearer the real one than the gap without."], "caution": "Some of these results are doubtful; see the notes after them.", "values": {"host_band_gap_eV": 1.38, "stable_charges": [1, 0], "transition_levels": [{"charges": "+1/0", "above_valence_band_eV": 1.36, "below_conduction_band_eV": 0.02, "kind": "shallow donor"}], "formation_energy_with_fermi_level_at_valence_band_top_eV": {"+1": -0.95, "0": 0.41}, "formation_energy_with_fermi_level_in_mid_gap_eV": -0.26, "growth_for_these_energies": {"favours_the_defect": "most", "chemical_potentials_from_elements_at_0_K_eV": {"In": -0.01, "Cd": -0.16}, "in_equilibrium_with": ["the phases into which the crystal would decompose, in its place", "solid CdTe from the Materials Project", "solid InTe (structure by analogy)"]}}, "structure": {"cell": {"a": 4.256, "c": 29.538}, "sites": [["Cd", "2a", 0, 0, 0], ["Cd", "4e", 0, 0, 0.1896], ["Cd", "4e", 0, 0, 0.4056], ["Te", "2c", 0, 0.5, 0.25], ["S", "4f", 0, 0.5, 0.0472], ["S", "4f", 0, 0.5, 0.6418]], "relaxed_in": "r²SCAN+rVV10", "starting_structure": "a calculated one from the Materials Project"}, "ground_state": {"method": "r²SCAN+rVV10", "program": "our DFT code", "energy_above_hull_meV_per_atom": 23, "magnetic_order": "none"}, "notes_on_the_results": {"notes": ["Aligned by the mean electrostatic potential, HSE06's valence-band top lies 0.24 eV below r²SCAN+rVV10's, and its conduction-band bottom 0.24 eV above r²SCAN+rVV10's, whose gap is 0.89 eV with the supercell's settings. These values leave out spin–orbit coupling, which narrows the ground state's gap by 0.15 eV. Unless it is said below, a deep level stays put while those edges move, so its depth changes by that edge's shift.", "The level (+1/0) is shallow: no deeper state of its electron was found by a search that began in PBEsol, and a hydrogen-like model with a calculated band mass of 0.14 free-electron masses binds it by roughly 0.022 eV.", "At a charge of +1, it has 2 S at 2.50 Å and 2 Te at 2.72 Å, where Cd had 2 S at 2.55 Å and 2 Te at 2.78 Å.", "These energies put the crystal 23 meV per atom above its competing phases of other formulas, which is within the functional's error, so it is taken as level with them, which narrows the chemical potentials' range or fixes them.", "With the Fermi level at the valence-band top, the formation energy is 2.62 eV at a charge of −1. By these runs that charge is never stable, and in a larger cell the defect may not keep it.", "With the Fermi level less than 0.95 eV above the valence-band top its energy is below zero, so it would form until it had pushed the Fermi level back.", "The remaining notes are on the crystal's structure and ground state.", "Learned potentials relaxed some other structures of this formula and put them higher, and DFT didn't calculate them, so one may still be lower."], "on_the_method": {"known_error": "Twenty donors' levels were 0.15 eV from measured ones on average, but the seven deeper than 0.1 eV were 0.4 off and the worst 1.4; formation energies were 0.5 eV off for Schottky and Frenkel pairs, nearly all in halides, and a like calculation of neutral oxygen vacancies was 0.8 eV off."}}, "run_times": {"this_property": ["Our DFT code, r²SCAN single point, 2 runs (10 atoms): 16 s (49 k-points) and 19 s (144 k-points) on 4 vCPUs.", "Our DFT code, r²SCAN single point with band energies, 2 runs (10 atoms, 100 k-points): 25 s (bands at 16 k-points) and 37 s (bands at 75 k-points) on 4 vCPUs (AMD EPYC).", "Our DFT code, HSE06 single point with band energies (10 atoms, 81 k-points, bands at 1 k-point): 1.8 min on 16 vCPUs (Intel Xeon).", "Our DFT code, r²SCAN single point with band energies (10 atoms, 81 k-points, bands at 4 k-points): 7 s on 4 vCPUs (AMD EPYC 9R45).", "Our DFT code, r²SCAN DFPT Γ-point phonons, permittivity and Born charges with their ground state (10 atoms, 100 k-points, 675-point k-mesh for the density and further k-points of its own for the field's response): 9 s on one H100 GPU.", "pydefect, finite-size charge corrections, 16 runs: 2 to 5 s each on 4 vCPUs (AMD EPYC), summing to 45 s.", "Its runs, timed or not, include those on the perfect crystal, and any on an element, but not those behind its hull of competing phases."]}}